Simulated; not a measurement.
{"material": "amorphous SiO₂/largely crystalline HfO₂ with an oxide layer of 50% La and 50% Zr, at 3.6×10¹⁴ cations/cm²", "family": "thinner and thicker dipole layers between amorphous silica and largely crystalline hafnia", "design": {"dopant": "La", "codopant": "Zr", "share": 50, "cations": 4}, "added_cations_1e14_per_cm2": {"La": 1.81, "Zr": 1.81}, "method": "Learned potentials made this structure. NEP89 quenched the two films, and PET-MAD relaxed them, and then, with every mass set to 25 u, melted the middle of the stack at 5000 K, held it at 3200 K for 4.5 ps, cooled it to 1400 K in 9 ps and then to 100 K, and relaxed it. r²SCAN at 500 eV (PAW, Γ point, dipole correction) then relaxed it for up to 12 steps, towards 0.12 eV/Å. Atoms tagged 0 stayed where the potentials put them, and those tagged 2 moved as one body. The undoped stacks' and crystalline oxides' values were calculated beforehand in the DFT code, with the same PAW files. A threshold shift is the vacuum step of a blank, which is the same stack with a layer of HfO₂, less this stack's. The blank's layer has as many cations as this one. What HSE06 adds to the blank is taken from a blank with eight. No cell was tested for whether bonds still join the silica to the hafnia.", "check_against_measurements": "At this dose the method failed its check. With La, Al and Y, mean shifts from the blank were 0.165 V off, where predicting no shift gives 0.166, though the three came out in the measured order. From the stack with no layer, which wasn't the check's zero, they were 0.05 V off. The measured values were interpolated or scaled from other doses, and the other elements and quantities are unchecked at this one. Measured with La alone, in other stacks: −55 mV for each 10¹⁴/cm² (Suarez-Segovia et al., IEEE Electron Device Letters), and −0.35 V from a cap of unknown dose (Sato et al., VLSI Symposium 2008). No measured shift was compared for Zr.", "limits": "There is no silicon channel, gate metal or fixed charge, and the layer was put at the interface by hand. The potentials have no explicit long-range electrostatics. PET-MAD's energies favour large dipoles more than r²SCAN's do, so it probably exaggerates differences between layers. The slab's free faces can set its gap. The melt's height is fixed by an assumed volume for each oxide, which the added thickness mostly repeats.", "note": "This is one small glass. Its step scatters from glass to glass by 0.6 to 1.2 V, depending on the layer, so only the mean of many is a prediction. A state's shares are as the DFT code divides it among the atoms, and another division would give other shares.", "zero_of_the_shifts": "The blank only adds HfO₂ to HfO₂, which should shift nothing, yet its vacuum step lies 0.21 ± 0.05 V from that of the stack with no layer, for an unknown cause. So the zero of these shifts is unsure by about that much, and those from the blank were mostly more negative than the measured ones.", "threshold_shift_of_all_cells_V": {"mean": -0.257, "standard_error": 0.071, "cells": 127, "mean_from_the_stack_with_no_layer": -0.046}, "r2SCAN": {"vacuum_step_hafnia_less_silica_eV": -0.593, "slab_gap_eV": 4.038, "highest_filled_state_shares": {"O": 0.95, "Si": 0.0, "Hf": 0.04, "Zr": 0.0, "La": 0.0}, "lowest_empty_state_shares": {"O": 0.34, "Si": 0.02, "Hf": 0.11, "Zr": 0.32, "La": 0.21}, "threshold_shift_V": -0.917, "largest_force_left_eV_per_angstrom": 0.467, "dopants": {"La": {"effective_coordination_number": 6.02, "oxygen_bond_angstrom": 2.456, "share_of_its_oxygens_on_Si": 0.23, "share_of_its_oxygens_on_Hf": 0.92}, "Zr": {"effective_coordination_number": 4.39, "oxygen_bond_angstrom": 2.024, "share_of_its_oxygens_on_Si": 0.62, "share_of_its_oxygens_on_Hf": 0.38}}, "Si_O_Si_bridges": 41, "oxygens_on_one_Si": 14, "O_O_bonds": 0}, "structure_from_the_learned_potentials": {"cell_angstrom": [10.5, 10.5, 28.0], "elements": "O O O O O O Si O Si Si Si O O O O O Si Si Si O O O O O O Si Si Si O O O Si O O O O Si O O O O Si O O O O Si Si O O Si Si O O Si O O O O O Si Si Si Si O O O Si O O O Si O O Hf O O Hf O Hf O O O Hf O Hf O O O O Hf O Hf Hf Hf Hf O O O O O O Hf O O O Hf O Hf O O O O Hf O O Hf Hf O O O Hf O O Hf O Hf O O O Hf Hf O O O Hf Hf O O O O Hf O O O O O Zr Zr La O O O O La", "tags": "10111001101101000101001001100010000101111001000010001111001111100101010121112212222122111221211121121122211112112222121221122112211122122111222111111111111", "positions_angstrom": [[7.893, 2.815, 9.564], [5.072, 6.774, 6.432], [7.374, 5.646, 9.754], [7.116, 3.792, 15.908], [1.921, 8.198, 11.541], [7.881, 7.636, 6.094], [1.552, 8.604, 6.437], [6.789, 8.139, 10.928], [4.033, 5.414, 9.775], [4.148, 9.952, 6.27], [8.758, 0.106, 11.789], [4.981, 6.689, 9.976], [2.979, 3.093, 6.339], [1.642, 3.697, 12.867], [3.766, 5.393, 8.162], [9.77, 1.144, 8.526], [4.413, 2.364, 6.57], [6.244, 9.025, 12.208], [8.202, 1.289, 8.93], [4.514, 4.032, 10.419], [1.189, 4.68, 7.921], [5.832, 3.13, 6.262], [2.137, 0.108, 12.136], [2.469, 7.542, 7.302], [9.342, 5.638, 5.373], [1.548, 6.682, 11.249], [3.717, 0.426, 11.806], [9.357, 4.074, 5.82], [6.7, 7.83, 8.286], [0.802, 9.751, 7.301], [0.917, 6.732, 9.774], [0.252, 5.694, 8.782], [4.373, 0.968, 5.722], [9.897, 6.681, 7.781], [2.63, 5.498, 5.838], [8.469, 4.174, 11.69], [3.447, 0.871, 8.724], [9.333, 1.402, 12.653], [0.829, 9.892, 9.87], [4.279, 2.988, 16.062], [0.57, 6.144, 12.421], [7.42, 2.819, 6.542], [1.883, 1.278, 8.54], [8.046, 1.194, 14.956], [0.444, 3.66, 5.732], [4.423, 2.023, 8.159], [1.805, 4.212, 6.464], [0.62, 0.262, 8.54], [7.436, 10.083, 12.527], [3.784, 10.035, 7.862], [9.432, 7.019, 6.241], [6.34, 7.835, 6.709], [4.806, 9.757, 12.077], [9.835, 4.693, 9.666], [6.532, 7.064, 9.73], [2.83, 5.664, 10.981], [8.34, 2.939, 5.134], [7.462, 1.465, 7.476], [2.59, 1.19, 15.233], [3.832, 0.616, 10.223], [4.125, 1.364, 15.647], [8.296, 4.308, 10.084], [7.131, 7.838, 14.771], [3.541, 6.37, 6.887], [8.438, 3.956, 7.218], [8.159, 0.328, 10.248], [2.795, 9.296, 5.564], [9.489, 1.436, 14.331], [5.598, 9.187, 6.144], [10.034, 9.585, 11.944], [0.24, 7.899, 5.698], [1.092, 9.583, 11.429], [7.788, 3.021, 20.848], [3.317, 9.277, 16.462], [0.348, 6.676, 17.796], [9.321, 5.427, 14.13], [7.787, 10.022, 20.848], [3.949, 1.268, 21.345], [1.327, 10.37, 17.779], [1.284, 6.516, 22.44], [7.831, 1.27, 22.805], [10.316, 6.518, 21.046], [10.315, 3.018, 21.048], [4.156, 2.907, 18.278], [2.578, 4.767, 22.816], [1.284, 3.016, 22.44], [10.491, 0.468, 15.099], [6.982, 8.938, 15.988], [9.588, 1.568, 19.266], [7.831, 4.769, 22.803], [6.538, 3.016, 22.435], [6.645, 6.366, 15.211], [9.201, 4.768, 21.332], [0.592, 3.112, 18.859], [5.436, 4.85, 15.49], [3.246, 9.967, 18.318], [0.138, 1.267, 22.861], [2.109, 2.922, 17.635], [1.361, 8.484, 14.158], [5.392, 1.266, 22.866], [4.006, 1.865, 12.463], [8.661, 7.987, 14.286], [1.284, 10.016, 22.441], [0.137, 4.768, 22.862], [2.538, 6.52, 20.859], [8.485, 4.678, 19.245], [6.653, 0.365, 16.028], [2.127, 7.291, 18.002], [3.936, 6.5, 18.37], [10.314, 10.017, 21.049], [0.072, 8.328, 16.404], [3.75, 1.255, 19.278], [5.062, 10.017, 21.053], [6.538, 6.516, 22.434], [2.579, 1.27, 22.817], [5.391, 8.266, 22.866], [8.92, 4.469, 15.884], [9.201, 1.267, 21.333], [5.955, 6.587, 18.126], [2.536, 3.022, 20.857], [7.789, 6.521, 20.848], [7.758, 6.451, 18.732], [4.107, 8.399, 19.207], [2.579, 8.269, 22.814], [3.951, 8.267, 21.343], [9.279, 7.896, 18.984], [10.438, 7.25, 14.624], [5.391, 4.767, 22.865], [7.83, 8.268, 22.802], [4.697, 0.806, 17.107], [1.599, 9.792, 15.638], [7.895, 2.77, 18.64], [0.137, 8.266, 22.862], [5.062, 3.017, 21.053], [3.907, 5.498, 16.566], [6.538, 10.016, 22.435], [9.202, 8.267, 21.332], [0.654, 5.676, 15.946], [7.572, 0.942, 17.711], [0.618, 5.006, 18.899], [5.063, 6.516, 21.051], [3.949, 4.766, 21.344], [2.536, 10.023, 20.858], [3.841, 4.69, 19.222], [9.98, 3.029, 14.522], [6.115, 8.137, 13.536], [8.821, 6.116, 17.027], [10.112, 4.279, 12.755], [3.556, 3.744, 12.208], [9.555, 10.057, 17.964], [4.323, 4.543, 13.834], [6.06, 3.274, 18.339], [5.276, 0.887, 14.662], [9.627, 3.216, 17.352], [2.072, 3.816, 15.438]]}, "structure_after_r2SCAN": {"cell_angstrom": [10.5, 10.5, 28.0], "elements": "O O O O O O Si O Si Si Si O O O O O Si Si Si O O O O O O Si Si Si O O O Si O O O O Si O O O O Si O O O O Si Si O O Si Si O O Si O O O O O Si Si Si Si O O O Si O O O Si O O Hf O O Hf O Hf O O O Hf O Hf O O O O Hf O Hf Hf Hf Hf O O O O O O Hf O O O Hf O Hf O O O O Hf O O Hf Hf O O O Hf O O Hf O Hf O O O Hf Hf O O O Hf Hf O O O O Hf O O O O O Zr Zr La O O O O La", "tags": "10111001101101000101001001100010000101111001000010001111001111100101010121112212222122111221211121121122211112112222121221122112211122122111222111111111111", "positions_angstrom": [[7.895, 2.804, 9.549], [5.072, 6.774, 6.432], [7.356, 5.619, 9.739], [7.003, 3.567, 16.1], [1.835, 8.122, 11.596], [7.881, 7.636, 6.094], [1.552, 8.604, 6.437], [6.785, 8.108, 10.896], [4.02, 5.387, 9.799], [4.148, 9.952, 6.27], [8.697, -0.001, 11.739], [4.962, 6.676, 9.96], [2.979, 3.093, 6.339], [1.666, 3.625, 12.89], [3.766, 5.393, 8.162], [9.77, 1.144, 8.526], [4.413, 2.364, 6.57], [6.185, 8.948, 12.176], [8.202, 1.289, 8.93], [4.532, 4.028, 10.453], [1.189, 4.68, 7.921], [5.832, 3.13, 6.262], [2.098, 0.04, 12.12], [2.469, 7.542, 7.302], [9.342, 5.638, 5.373], [1.493, 6.6, 11.279], [3.678, 0.384, 11.802], [9.357, 4.074, 5.82], [6.7, 7.83, 8.286], [0.802, 9.751, 7.301], [0.931, 6.712, 9.774], [0.252, 5.694, 8.782], [4.373, 0.968, 5.722], [9.897, 6.681, 7.781], [2.63, 5.498, 5.838], [8.457, 4.11, 11.676], [3.447, 0.871, 8.724], [9.292, 1.283, 12.592], [0.842, 9.871, 9.854], [4.189, 2.708, 16.112], [0.496, 5.994, 12.399], [7.42, 2.819, 6.542], [1.883, 1.278, 8.54], [7.965, 1.126, 14.889], [0.444, 3.66, 5.732], [4.423, 2.023, 8.159], [1.805, 4.212, 6.464], [0.62, 0.262, 8.54], [7.387, 9.99, 12.516], [3.784, 10.035, 7.862], [9.432, 7.019, 6.241], [6.34, 7.835, 6.709], [4.751, 9.684, 12.034], [9.822, 4.692, 9.644], [6.514, 7.034, 9.713], [2.818, 5.644, 11.006], [8.34, 2.939, 5.134], [7.462, 1.465, 7.476], [2.56, 0.83, 15.206], [3.807, 0.588, 10.219], [4.1, 1.11, 15.559], [8.295, 4.296, 10.082], [7.041, 7.552, 14.646], [3.541, 6.37, 6.887], [8.438, 3.956, 7.218], [8.113, 0.282, 10.207], [2.795, 9.296, 5.564], [9.437, 1.22, 14.274], [5.598, 9.187, 6.144], [9.969, 9.471, 11.869], [0.24, 7.899, 5.698], [1.046, 9.518, 11.416], [7.702, 2.373, 20.778], [3.11, 8.862, 16.562], [0.148, 6.24, 17.845], [9.246, 5.119, 14.149], [7.701, 9.374, 20.779], [3.863, 0.62, 21.275], [1.044, 9.97, 17.756], [1.198, 5.869, 22.37], [7.746, 0.622, 22.736], [10.23, 5.871, 20.977], [10.229, 2.37, 20.979], [4.053, 2.194, 18.256], [2.493, 4.119, 22.747], [1.198, 2.369, 22.371], [10.369, 0.146, 14.976], [6.935, 8.648, 15.871], [9.446, 1.002, 19.196], [7.745, 4.121, 22.734], [6.452, 2.368, 22.365], [6.5, 6.098, 15.083], [9.115, 4.12, 21.263], [0.479, 2.542, 18.737], [5.346, 4.716, 15.821], [2.834, 9.191, 18.464], [0.052, 0.619, 22.791], [2.018, 2.36, 17.604], [1.268, 8.189, 14.237], [5.306, 0.618, 22.796], [3.956, 1.826, 12.452], [8.573, 7.658, 14.159], [1.198, 9.368, 22.371], [0.051, 4.12, 22.793], [2.452, 5.872, 20.789], [8.392, 4.126, 19.168], [6.578, 0.08, 15.846], [1.844, 7.115, 18.309], [3.586, 5.909, 18.433], [10.228, 9.369, 20.98], [-0.135, 7.921, 16.444], [3.637, 0.485, 19.186], [4.976, 9.369, 20.984], [6.452, 5.868, 22.364], [2.493, 0.622, 22.748], [5.305, 7.618, 22.796], [8.853, 4.058, 15.85], [9.116, 0.62, 21.263], [5.695, 5.716, 17.874], [2.45, 2.374, 20.788], [7.703, 5.873, 20.778], [7.523, 5.806, 18.675], [4.129, 7.717, 19.169], [2.493, 7.621, 22.745], [3.865, 7.619, 21.274], [9.061, 7.279, 19.0], [10.333, 6.948, 14.65], [5.305, 4.119, 22.796], [7.744, 7.62, 22.733], [4.763, 0.49, 16.929], [1.476, 9.556, 15.661], [7.789, 2.22, 18.55], [0.051, 7.618, 22.793], [4.976, 2.369, 20.984], [3.49, 5.247, 16.566], [6.452, 9.368, 22.365], [9.116, 7.619, 21.263], [0.5, 5.346, 15.993], [7.49, 0.462, 17.571], [0.571, 4.472, 18.758], [4.977, 5.868, 20.982], [3.863, 4.119, 21.275], [2.45, 9.375, 20.789], [3.727, 4.056, 19.16], [10.023, 2.768, 14.489], [6.03, 7.981, 13.445], [8.654, 5.681, 17.043], [10.111, 4.091, 12.736], [3.595, 3.739, 12.302], [9.279, 9.48, 17.971], [4.239, 4.358, 14.039], [5.935, 2.652, 18.435], [5.206, 0.686, 14.494], [9.532, 2.726, 17.272], [2.046, 3.574, 15.44]]}, "run_times": ["melt and quench of 2 cells with the learned potential PET-MAD, 64 runs (155 atoms): 3,767 to 5,596 s each on 4 vCPUs (AMD EPYC, Intel Xeon).", "r²SCAN relaxation, 128 runs (155 atoms): 109 to 782 s each on 16 vCPUs (AMD EPYC, Intel Xeon).", "HSE06 single point, 3 runs (155 atoms): 532 to 714 s each on 16 vCPUs (AMD EPYC, Intel Xeon)."]}